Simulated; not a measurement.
{"formula": "Na3Sr2US6", "space_group": "C2/m", "property": "refractive index and optical absorption", "method": {"name": "r²SCAN+rVV10 by independent particles, moved to HSE06's gap, without excitons, local fields, phonons or spin–orbit coupling", "program": "dft", "known_error": "We have no test on magnets, and in our tests on 54 other crystals with direct gaps over 1.2 eV, it missed the refractive index measured below the gap by 3% on average."}, "notes": ["In a magnet one shift for all transitions is crude, and those within an ion's own shell, which colour many such crystals, are missing. With uranium, spin–orbit coupling could lower the edge by anything from almost nothing to about 1.2 eV, and no value from this spectrum is corrected for that. If p, d or f levels of uranium form a band edge, spin–orbit coupling mixes them, which can brighten a weak or forbidden transition, though not one that parity forbids, and can shrink the spread between polarisations. r²SCAN+rVV10 misplaces the f levels of uranium, so the transitions from or to them are unreliable.", "Spin–orbit coupling, which is left out, splits a partly filled f shell, and may change the gap and this spectrum markedly.", "The onsets share the error of HSE06's gap. We have no test on such magnets, and in our tests on four magnetic dioxides of actinides HSE06 missed the measured gap by 0.3 eV on average.", "The remaining notes are on the crystal's structure and ground state.", "A partly filled 5f shell has several states in r²SCAN, and a calculation can end in one that is up to 0.1 eV per atom above the lowest, with another gap and another ranking of the magnetic orders.", "The ground state's moments on uranium are the spins alone, without the orbital moments that spin–orbit coupling brings. The real moments on uranium, and their order, may be quite different, or they may vanish.", "r²SCAN puts the filled 5f levels of uranium too high and the empty ones too low, so the real gap may be much wider than r²SCAN's.", "With spin–orbit coupling a gap in r²SCAN+rVV10 is usually too narrow, so it needn't be nearer the real one than the gap without.", "r²SCAN+rVV10 can choose the wrong magnetic order, or give one to a crystal that really has none."], "structure": {"cell": {"a": 7.184, "b": 12.439, "c": 6.955, "beta": 110.47}, "sites": [["Na", "2a", 0, 0, 0], ["Na", "4g", 0, 0.3334, 0], ["Sr", "4h", 0, 0.167, 0.5], ["U", "2d", 0, 0.5, 0.5], ["S", "4i", 0.2775, 0, 0.7299], ["S", "8j", 0.2305, 0.3491, 0.7379]], "relaxed_in": "r²SCAN+rVV10", "starting_structure": "a calculated one from the Alexandria database"}, "values": {"refractive_index_at_long_wavelengths": 2.12, "electronic_permittivity": 4.5, "refractive_index_at_589_nm": 2.22, "refractive_index_at_589_nm_by_polarisation": {"nearly perpendicular to the ab plane": 2.18, "along b": 2.23, "at 4° from a": 2.24}, "birefringence_at_long_wavelengths": 0.055, "birefringence_at_589_nm": 0.064, "abbe_number": 15, "onset_of_direct_absorption_at_1_per_μm_eV": 3.41, "onset_above_band_gap_eV": 0.54, "onset_of_direct_absorption_at_10_per_μm_eV": 3.79, "direct_absorption_at_589_nm_per_μm": 0, "efficiency_of_an_ideal_solar_cell_0.5_μm_thick_by_direct_absorption_percent": 2.4}, "ground_state": {"method": "r²SCAN+rVV10", "program": "dft", "energy_above_hull_meV_per_atom": 0, "magnetic_order": "antiferromagnetic"}, "notes_on_the_results": {"notes": ["Every transition is moved up by 1.36 eV, which makes the least direct gap 2.87 eV, as in HSE06. That is also its band gap.", "The transition across r²SCAN+rVV10's least direct gap is forbidden or nearly so: its Kane energy 2|p|²/m is under 0.01 eV. The first transition at that point whose mean Kane energy is 1 eV or more lies 2.57 eV higher.", "Direct absorption that is under 1 per μm, but can still matter in a thick piece, begins at the least direct gap of 2.87 eV.", "Some polarisation reaches 1 per μm at 3.39 eV, and at 3.52 eV all of them do, a spread of 0.13 eV. The first polarisation lies along c and the last nearly perpendicular to the bc plane, 81° apart.", "Up to 10 eV, the mean ε₂, smoothed by 0.1 eV, has peaks of 3.6 at 4.1 eV, 4.8 at 6.2 eV and 6.2 at 9.5 eV.", "Sunlight (AM1.5G) offers 2.6 mA/cm² above the band gap of 2.87 eV, of which a film 500 nm thick on a mirror, with no reflection at its front, absorbs 1.0. With only the radiative loss of a perfect absorber with that gap, a film's efficiency would be 2.4%."]}, "run_times": {"this_property": ["HSE06 single point with band energies, 2 runs (24 atoms, 12 k-points, bands at 4 k-points, spin-polarised): 5.6 to 9.9 min each on 16 vCPUs.", "PBEsol+U single point, 2 runs (24 atoms, 9 k-points, spin-polarised): 27 to 53 s each on 4 vCPUs (Intel Xeon).", "PBEsol+U search for the lowest filling of the orbitals (24 atoms, 9 k-points, spin-polarised, light settings): 18 s on 4 vCPUs (Intel Xeon).", "r²SCAN+rVV10 single point with independent-particle optics, 2 runs (24 atoms, 80 k-points, spin-polarised): 68 s (1 k-point for the optics, 86 empty bands) and 37 min (151 empty bands, k·p interpolation between the k-points) on 16 vCPUs.", "Together these used 14 vCPU-hours."]}}